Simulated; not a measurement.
{"formula": "TlSmS2", "space_group": "R-3m", "property": "band gap under pressure", "method": {"name": "r²SCAN+rVV10, from cells of slightly less and more volume with the shape and atoms relaxed, at 0 K", "program": "our DFT code", "known_error": "In our tests of r²SCAN on nine mostly stiff crystals without moments, the gap's dE/d ln V was on average 1.0 eV from the measured one and its dE/dP 7 meV per GPa, though a soft crystal's error per GPa can be many times that; none of those tests used our PAW files with 4f in the core."}, "notes": ["With 4f held in the core, the band edges are those of the other electrons, and the real crystal may have a 4f level between them.", "The slopes leave out spin–orbit coupling, which can change them.", "The remaining notes are on the crystal's structure and ground state.", "Sm is calculated as trivalent, with its 4f electrons held in the core, so their moment and levels are left out. Its PAW file is pslibrary's, regenerated with an added f projector that was set by agreement with VASP.", "Sm's empty 4f level may really lie below the conduction band, and narrow the gap.", "The gap in r²SCAN+rVV10 is typically 20 to 30% too narrow, by our tests.", "The ground state's values with spin–orbit coupling are our DFT code's without it, plus the changes that VASP finds in r²SCAN, since our DFT code can't add it with our PAW files that hold 4f electrons in the core."], "values": {"gap_slope_with_pressure_meV_per_GPa": -103, "gap_slope_with_log_volume_eV": 5.21, "least_direct_gap_slope_with_log_volume_eV": 4.81, "hydrostatic_bulk_modulus_GPa": 50.5}, "structure": {"cell": {"a": 4.081, "c": 22.326}, "sites": [["Tl", "3a", 0, 0, 0], ["Sm", "3b", 0, 0, 0.5], ["S", "6c", 0, 0, 0.2349]], "relaxed_in": "r²SCAN+rVV10", "starting_structure": "a calculated one from the Materials Project"}, "ground_state": {"method": "r²SCAN+rVV10", "program": "our DFT code", "energy_above_hull_meV_per_atom": 0, "band_gap_eV": 1.77, "band_gap_with_spin_orbit_eV": 1.76, "magnetic_order_without_4f_moments": "none"}, "notes_on_the_results": {"notes": ["With 2% less and more volume (steps of 0.02 in ln V), and the shape and atoms relaxed, the pressure changes by +1.05 and −0.97 GPa, which is a bulk modulus of 50.5 GPa. Each 1% of volume changes a by 0.33% and c by 0.35%.", "The r²SCAN+rVV10 gap changes by −107 meV when squeezed and by +101 meV when stretched, so dE/d ln V is 5.21 eV and dE/dP is −103.1 meV per GPa.", "The least direct gap changes by −100 meV when squeezed and by +92 meV when stretched, so its dE/d ln V is 4.81 eV and its dE/dP is −95.2 meV per GPa."]}, "run_times": {"this_property": ["Our DFT code, r²SCAN+rVV10 relaxation in a fixed cell, 5 runs (4 atoms, 392 k-points): from 6 s (1 step) to 11 s (3 steps) on 4 vCPUs (AMD EPYC), summing to 46 s.", "Our DFT code, r²SCAN+rVV10 single point with band energies, 3 runs (4 atoms, 100 k-points, bands at 39 k-points): 6 to 7 s each on 4 vCPUs (AMD EPYC), summing to 20 s.", "Together these used 4.4 vCPU-minutes."]}}